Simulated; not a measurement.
{"guest": "Mo", "face": "Al(111)", "about": "Mo in place of Al, from the face inwards. That bears on whether it gathers at the face of a growing film of Al, or is buried in it.", "method": "Plane-wave PAW DFT in VASP 6.6.1, with its usual datasets at 450 eV. rev-vdW-DF2 made the structures, from the proposals of the learned potential PET-MAD. RPBE, BEEF-vdW and r²SCAN+rVV10 are single points on those, with all lengths scaled to each one's own lattice. The face is an ideal one, in a small cell with no other defect, and energies are electronic unless they say otherwise. The slab is Al42, 11.7 Å thick with its lowest 14 atoms held, in a cell of 0.49 nm² by 25.2 Å. Its k-mesh is 3×3 for structures and 7×7 for energies, which are extrapolated from a Gaussian smearing of 0.2 eV, and have a dipole correction. The slab's runs have no spin, and each state was tested for a magnet from one start in rev-vdW-DF2. Against rev-vdW-DF2's, lengths are +0.6% in RPBE, -0.4% in BEEF-vdW, -1.3% in r²SCAN+rVV10. The guest is counted from solid Mo, and the atom that it replaces from solid Al.", "search": "One Al atom was replaced in each of 3 of its planes. At each site, PET-MAD relaxed 32 starts up to 1.5 Å off the site, and DFT the lowest one or two that stayed within 2.4 Å of it and left the other atoms on theirs. Any structure in which whole planes of the film had slid was set aside, even if lower, since these values are for the unfaulted film. The guest may be lower between the atoms, on top of the face, or where a neighbour has filled the site, none of which is sought here, and nor is any barrier.", "known_errors": ["Our check against measurements, mostly quoted ones, had only lone atoms in pure metals, with no halogen and only two on a lattice site. It added the interstitials' zero-point energies. For the deepest H's energy against the enthalpy of solution in the bulk, in 14 cases (H), rev-vdW-DF2 was off by a mean 0.11 eV (24% of their mean size), and by 21% in the changes between them, which met our mark. The first figure is 42% in RPBE, 52% in BEEF-vdW and 23% in r²SCAN+rVV10. For the face's state against the deepest, beside the enthalpy of segregation, in 15 cases (C, S, Si and H), rev-vdW-DF2 was off by a mean 0.29 eV (23% of their mean size), and by 56% in the changes between them, which missed our mark. The first figure is 25% in RPBE, 25% in BEEF-vdW and 30% in r²SCAN+rVV10. Those on a lattice site were off by 0.70 eV (50%) and 0.75 eV (79%), against measurements that we had marked beforehand as weak.", "In random samples, the differences between a case's states and tops moved by a mean 0.01 eV (1% of their mean size) and at most 0.10 eV, in 174 cases, with two more k-points each way in rev-vdW-DF2. Lone atoms' formation energies then moved by a mean 0.01 eV (1% of their mean size) and at most 0.14 eV, in 171 cases. The Bader charges' grid wasn't tested.", "Our DFT code, a second code with its own datasets, differed on the energies between states and tops by a mean 0.02 eV (1% of their mean size) and at most 0.14 eV, in 122 cases, and in r²SCAN+rVV10 by a mean 0.02 eV (1% of their mean size) and at most 0.15 eV, in 122 cases. It didn't repeat the formation energies.", "On lattice sites, a larger slab moved those differences in rev-vdW-DF2 by a mean 0.11 eV (13% of their mean size) and at most 0.53 eV, in 18 cases, and the formation energies by a mean 0.09 eV (5% of their mean size) and at most 0.59 eV, in 20 cases.", "Between the atoms, a larger slab moved those differences in rev-vdW-DF2 by a mean 0.08 eV (4% of their mean size) and at most 0.37 eV, in 9 cases, and the formation energies by a mean 0.05 eV (4% of their mean size) and at most 0.20 eV, in 9 cases.", "With three times the starts, on the same potential, 1 of 119 states and 1 of 15 tops were new or over 0.05 eV lower."], "sites": [{"site_under_the_outermost_atoms_Å": 0.0, "the_guest_lies": "in the site", "formation_energy_eV": {"rev-vdW-DF2": -0.05, "RPBE": -0.17, "BEEF-vdW": -0.23, "r²SCAN+rVV10": -0.24, "range": "0.19 eV, 110% of their mean size", "signs": "agree"}, "energy_over_that_at_4.7_Å_eV": {"rev-vdW-DF2": 0.81, "RPBE": 0.71, "BEEF-vdW": 0.73, "r²SCAN+rVV10": 0.76, "range": "0.10 eV, 13% of their mean size", "signs": "agree"}, "in_rev-vdW-DF2": {"move_off_the_site_Å": 0.28, "height_over_the_clean_face's_outermost_atoms_Å": -0.28, "nearest_neighbours_Å": {"Al": [2.63, 2.64, 2.64, 2.8, 2.8, 2.8, 2.82, 2.82, 2.83]}, "bader_charge_e": -1.52, "largest_move_of_a_film_atom_Å": 0.1, "it_and_its_neighbours_Å": "Mo 0.00 0.00 -0.28; Al 1.07 1.22 -2.36; Al -1.59 0.32 -2.36; Al 0.52 -1.54 -2.36; Al 2.63 0.89 0.05; Al -2.09 1.84 0.05; Al -0.55 -2.73 0.05; Al -2.66 -0.91 0.01; Al 2.12 -1.84 0.01; Al 0.54 2.76 0.01"}}, {"site_under_the_outermost_atoms_Å": 2.4, "the_guest_lies": "in the site", "formation_energy_eV": {"rev-vdW-DF2": -0.46, "RPBE": -0.48, "BEEF-vdW": -0.58, "r²SCAN+rVV10": -0.61, "range": "0.15 eV, 28% of their mean size", "signs": "agree"}, "energy_over_that_at_4.7_Å_eV": {"rev-vdW-DF2": 0.4, "RPBE": 0.39, "BEEF-vdW": 0.38, "r²SCAN+rVV10": 0.39, "range": "0.02 eV, 5% of their mean size", "signs": "agree"}, "in_rev-vdW-DF2": {"move_off_the_site_Å": 0.03, "height_over_the_clean_face's_outermost_atoms_Å": -2.42, "nearest_neighbours_Å": {"Al": [2.79, 2.79, 2.79, 2.81, 2.81, 2.81, 2.82, 2.82, 2.82, 2.9, 2.9, 2.9]}, "bader_charge_e": -1.23, "largest_move_of_a_film_atom_Å": 0.13, "it_and_its_neighbours_Å": "Mo 0.00 0.00 -2.42; Al 0.47 -1.55 -4.69; Al 1.10 1.19 -4.69; Al -1.58 0.36 -4.69; Al 2.13 -1.83 -2.43; Al -2.65 -0.92 -2.43; Al 0.53 2.76 -2.43; Al -2.13 1.85 -2.35; Al 2.67 0.92 -2.35; Al -0.54 -2.77 -2.34; Al -1.07 -1.17 0.00; Al -0.48 1.52 0.01; Al 1.56 -0.34 0.00"}}, {"site_under_the_outermost_atoms_Å": 4.7, "the_guest_lies": "in the site", "formation_energy_eV": {"rev-vdW-DF2": -0.86, "RPBE": -0.88, "BEEF-vdW": -0.96, "r²SCAN+rVV10": -1.0, "range": "0.14 eV, 15% of their mean size", "signs": "agree"}, "in_rev-vdW-DF2": {"move_off_the_site_Å": 0.11, "height_over_the_clean_face's_outermost_atoms_Å": -4.81, "nearest_neighbours_Å": {"Al": [2.78, 2.78, 2.78, 2.8, 2.8, 2.8, 2.82, 2.82, 2.82, 2.82, 2.82, 2.83]}, "bader_charge_e": -1.3, "largest_move_of_a_film_atom_Å": 0.16, "it_and_its_neighbours_Å": "Mo 0.00 0.00 -4.81; Al -0.48 1.53 -2.53; Al 1.56 -0.36 -2.53; Al -1.09 -1.18 -2.53; Al -1.58 0.33 -7.10; Al 0.50 -1.53 -7.10; Al 1.08 1.20 -7.10; Al 2.67 0.92 -4.76; Al -2.13 1.85 -4.76; Al -2.67 -0.91 -4.81; Al -0.53 -2.77 -4.76; Al 0.55 2.77 -4.81; Al 2.13 -1.86 -4.81"}}], "run_times": ["rev-vdW-DF2 single points on a crystal at several volumes in VASP, 2 runs (1 atoms): 353 to 364 s each on 16 vCPUs (AMD EPYC).", "RPBE single points on a crystal at several volumes in VASP, 2 runs (1 atoms): 19 to 25 s each on 16 vCPUs (AMD EPYC).", "BEEF-vdW single points on a crystal at several volumes in VASP, 2 runs (1 atoms): 347 to 420 s each on 16 vCPUs (AMD EPYC).", "r²SCAN+rVV10 single points on a crystal at several volumes in VASP, 2 runs (1 atoms): 94 to 100 s each on 16 vCPUs (AMD EPYC).", "a search with the learned potential PET-MAD, 4 runs (42 atoms): 40 to 45 s each on 16 vCPUs (AMD EPYC).", "rev-vdW-DF2 relaxation of a slab in VASP, with the learned potential PET-MAD choosing the steps, 5 runs (42 atoms): 141 to 358 s each on 16 vCPUs (AMD EPYC, Intel Xeon).", "rev-vdW-DF2 single point on a slab in VASP, with Bader's charges by critic2, 4 runs (42 atoms): 341 to 492 s each on 16 vCPUs (AMD EPYC, Intel Xeon).", "RPBE, BEEF-vdW and r²SCAN+rVV10 single points on a slab in VASP, 4 runs (42 atoms): 1,180 to 1,887 s each on 16 vCPUs (AMD EPYC, Intel Xeon).", "rev-vdW-DF2 test for spin in VASP, 4 runs (42 atoms): 361 to 566 s each on 16 vCPUs (AMD EPYC)."]}